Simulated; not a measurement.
{"formula": "Fr2NpO4", "space_group": "I4/mmm", "property": "refractive index and optical absorption", "method": {"name": "r²SCAN by independent particles, moved to HSE06's gap, without excitons, local fields, phonons or spin–orbit coupling", "program": "dft", "known_error": "We have no test on magnets, and in our tests on 54 other crystals with direct gaps over 1.2 eV, it missed the refractive index measured below the gap by 3% on average."}, "notes": ["In a magnet one shift for all transitions is crude, and those within an ion's own shell, which colour many such crystals, are missing. With Np, spin–orbit coupling could lower the edge by anything from almost nothing to about 1.2 eV, and no value from this spectrum is corrected for that. If p, d or f levels of Np form a band edge, spin–orbit coupling mixes them, which can brighten a weak or forbidden transition, though not one that parity forbids, and can shrink the spread between polarisations. r²SCAN misplaces the f levels of Np, so the transitions from or to them are unreliable.", "Spin–orbit coupling, which is left out, splits a partly filled f shell, and may change the gap and this spectrum markedly.", "The onsets share the error of HSE06's gap. We have no test on such magnets, and in our tests on four magnetic dioxides of actinides HSE06 missed the measured gap by 0.3 eV on average.", "The remaining notes are on the crystal's structure and ground state.", "Nearly all the compounds of Fr from which the hull is built are copies of like elements' compounds, so a missing competing phase is likelier than usual.", "A partly filled 5f shell has several states in r²SCAN, and a calculation can end in one that is up to 0.1 eV per atom above the lowest, with another gap and another ranking of the magnetic orders.", "The ground state's moments on neptunium are the spins alone, without the orbital moments that spin–orbit coupling brings. The real moments on neptunium, and their order, may be quite different, or they may vanish.", "r²SCAN puts the filled 5f levels of neptunium too high and the empty ones too low, so the real gap may be much wider than r²SCAN's, as it was by 1.5 to 2 eV in our tests of three dioxides.", "With spin–orbit coupling a gap in r²SCAN is usually too narrow, so it needn't be nearer the real one than the gap without.", "r²SCAN can choose the wrong magnetic order, or give one to a crystal that really has none."], "values": {"refractive_index_at_long_wavelengths": 1.97, "electronic_permittivity": 3.88, "refractive_index_at_589_nm": 2.03, "refractive_index_at_589_nm_by_polarisation": {"across c": 2.03, "along c": 2.01}, "birefringence_at_long_wavelengths": 0.0, "birefringence_at_589_nm": 0.028, "abbe_number": 23, "onset_of_direct_absorption_at_1_per_μm_eV": 3.98, "onset_above_band_gap_eV": 0.67, "onset_of_direct_absorption_at_10_per_μm_eV": 4.05, "direct_absorption_at_589_nm_per_μm": 0, "efficiency_of_an_ideal_solar_cell_0.5_μm_thick_by_direct_absorption_percent": 0.1}, "structure": {"cell": {"a": 4.394, "c": 15.556}, "sites": [["Fr", "4e", 0, 0, 0.3456], ["Np", "2a", 0, 0, 0], ["O", "4c", 0, 0.5, 0], ["O", "4e", 0, 0, 0.1217]], "relaxed_in": "r²SCAN", "starting_structure": "a guess, made by putting other elements into another crystal's structure, with its cell estimated from like compounds, by learned potentials and a fit to DFT's volumes"}, "ground_state": {"method": "r²SCAN", "program": "dft", "energy_above_hull_meV_per_atom": 0, "magnetic_order": "antiferromagnetic"}, "notes_on_the_results": {"notes": ["Every transition is moved up by 1.65 eV, which makes the least direct gap 3.31 eV, as in HSE06. That is also its band gap.", "The transition across r²SCAN's least direct gap is forbidden or nearly so: its Kane energy 2|p|²/m is under 0.01 eV. The first transition at that point whose mean Kane energy is 1 eV or more lies 0.70 eV higher.", "Direct absorption that is under 1 per μm, but can still matter in a thick piece, begins at the least direct gap of 3.31 eV.", "Some polarisation reaches 1 per μm at 3.97 eV, and at 4.63 eV all of them do, a spread of 0.66 eV. By axis, it is first reached at 3.97 eV across c and 4.63 eV along c.", "Up to 10 eV, the mean ε₂, smoothed by 0.1 eV, has 6 peaks, of which the lowest in energy and the most prominent are 3.4 at 4.5 eV, 2.3 at 5.6 eV, 2.9 at 6.4 eV and 2.9 at 8.0 eV."]}, "run_times": {"this_property": ["HSE06 single point with band energies, 2 runs (14 atoms, 36 k-points, bands at 4 k-points, spin-polarised): 5.6 to 8.2 min each on 32 vCPUs (AMD EPYC).", "PBEsol+U single point, 2 runs (14 atoms, 15 k-points, spin-polarised): 15 to 19 s each on 4 vCPUs (Intel Xeon).", "PBEsol+U search for the lowest filling of the orbitals (14 atoms, 15 k-points, spin-polarised, light settings): 12 s on 4 vCPUs (Intel Xeon).", "r²SCAN single point with independent-particle optics, 2 runs (14 atoms, 144 k-points, spin-polarised): 38 s (1 k-point for the optics, 48 empty bands) and 14 min (81 empty bands, k·p interpolation between the k-points) on 16 vCPUs (Intel Xeon).", "Together these used 11 vCPU-hours."]}}